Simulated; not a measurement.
{"formula": "MoFe2Ni", "space_group": "P4/mmm", "property": "magnetic ordering temperature, exchange couplings and magnons", "method": {"name": "r²SCAN linear response, with a classical Monte Carlo", "program": "The DFT code and UppASD 6.0.2"}, "notes": ["The spins are turned slightly, with all the electrons free to relax, and the energy is mapped on E = −Σ J e·e over pairs of unit vectors, so a positive J favours parallel spins.", "The model leaves out anisotropy, which can hold a collinear order against a small gain.", "The Curie–Weiss temperature is much rougher than an ordering temperature, and can have the wrong sign where couplings compete.", "A coupling's neighbours are the number of such pairs that an atom of its first site has, on average.", "The remaining notes are on the crystal's structure and ground state.", "r²SCAN puts the magnetic metals Cr, Fe and Co too low in energy beside many of their compounds, so one that has been made can seem unstable, most of all where that element is among its competing phases.", "r²SCAN can give a metal moments that are too large, or that the real one lacks, and can choose the wrong order."], "caution": "Some of these results are doubtful; see the notes after them.", "structure": {"cell": {"a": 3.596, "c": 3.697}, "sites": [["Mo", "1a", 0, 0, 0], ["Fe", "2e", 0, 0.5, 0.5], ["Ni", "1c", 0.5, 0.5, 0]], "relaxed_in": "r²SCAN", "starting_structure": "a calculated one from the Alexandria database"}, "values": {"curie_temperature_K": null, "mean_field_temperature_K": null, "curie_weiss_temperature_K": 350, "model_keeps_the_order": false, "magnon_bandwidth_meV": null, "mean_spins_with_what_they_induce_μB": {"Fe": 1.09}, "chief_couplings": [{"pair": "Fe–Fe", "distance_Å": 2.54, "neighbours": 4, "J_meV": 10.4}, {"pair": "Fe–Fe", "distance_Å": 3.6, "neighbours": 2, "J_meV": 25.1}, {"pair": "Fe–Fe", "distance_Å": 3.6, "neighbours": 2, "J_meV": 18.5}, {"pair": "Fe–Fe", "distance_Å": 3.7, "neighbours": 2, "J_meV": 14.8}, {"pair": "Fe–Fe", "distance_Å": 4.49, "neighbours": 8, "J_meV": -2.1}, {"pair": "Fe–Fe", "distance_Å": 5.09, "neighbours": 4, "J_meV": -3.4}, {"pair": "Fe–Fe", "distance_Å": 5.16, "neighbours": 4, "J_meV": -10.8}, {"pair": "Fe–Fe", "distance_Å": 5.16, "neighbours": 4, "J_meV": 2.1}, {"pair": "Fe–Fe", "distance_Å": 7.19, "neighbours": 2, "J_meV": 3.3}, {"pair": "Fe–Fe", "distance_Å": 7.19, "neighbours": 2, "J_meV": -0.2}]}, "ground_state": {"method": "r²SCAN", "program": "dft", "energy_above_hull_meV_per_atom": 257, "magnetic_order": "ferrimagnetic"}, "notes_on_the_results": {"notes": ["In this calculation it is a metal. The moments on Mo (0.99 μB) and Ni (0.51 μB) count as induced, and not as spins. Induced moments are by Hirshfeld's partitioning.", "All of one atom's couplings add up to: Fe +90.6 meV. The model fades them out between 12 and 24 Å, and each sum is of the faded ones, though the chief couplings are given whole.", "Cooled in UppASD, the model ends in another collinear order, 24 meV per spin below this order. That gain is 35.0% of the cooled state's energy. In that state the Fe–Fe pairs at 3.70 Å that are parallel in this order have a mean cosine of −1.00, and the Fe–Fe pairs at 5.16 Å that are parallel in this order have a mean cosine of −1.00.", "In a classical Monte Carlo (UppASD) the cooled state orders at 419 K, against 540 K in mean field. Since that state isn't the collinear order that was calculated, neither of its temperatures is given as a value. Couplings from small turns may not hold so far from the calculated order, so they suggest only that turning some spins would lower it. Moments this small change their size as they turn, which the model leaves out, so the temperatures may be wrong by a factor of two or more.", "The response is on a k-mesh of 2,000 points, with a smearing of 0.1 eV.", "A metal's distant couplings converge slowly. In our test on 142 metals of up to 16 atoms, by the force theorem, a k-mesh 1.5 times as fine, with the couplings faded out by 36 Å, changed the mean-field temperature by a median 1%. It changed those stiffnesses and magnon speeds that we would give as values by a median 3%, and one in ten by over 14%, and it reversed the order's stability against small turns in 9 of the metals."]}, "run_times": {"this_property": ["r²SCAN single point (4 atoms, 288 k-points, spin-polarised, light settings): 5 s on 4 vCPUs (Intel Xeon).", "r²SCAN single point with exchange couplings (4 atoms, 2,000 k-points, spin-polarised): 5.7 min on 4 vCPUs (Intel Xeon).", "UppASD, classical Heisenberg Monte Carlo temperature scan with the model's ground state (2 spins and 2,432 couplings per cell, supercells of some thousands of spins): 8.8 min on 4 vCPUs (AMD EPYC).", "Together these used 58 vCPU-minutes."]}}